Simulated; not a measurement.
{"formula": "Mn3Pd5", "space_group": "Cmmm", "property": "core-level shift in X-ray photoemission", "of": {"line": "Mn 2p", "reference": "ferromagnetic MnP, in space group 62"}, "method": {"name": "r²SCAN without spin–orbit coupling, with a core electron lifted to the Fermi level on one atom in a supercell of 32 atoms, and the valence electrons relaxed (ΔSCF). Our own script subtracts the reference crystal's result", "program": "VASP 6.6.1", "known_error": "Our only tests on magnets were ten lines of Fe, Co, Ni, NiO, Co₃Sn₂S₂, CuBi₂O₄ and VN (to which r²SCAN gives moments), of which divalent Cu's lay 1.5 eV below the measured one, and the others from 0.7 below to 0.4 above, while in ionic oxides without moments most lines were about 1 eV too high."}, "notes": ["The sites of Mn are numbered as the structure lists them, and a value without a site is the mean over its atoms.", "A positive shift is a higher binding energy than the reference's. The initial-state part is from the level's depth in the ground state, and the screening part is positive where the hole is screened less well than in the reference. Satellites, vibrations and surfaces are left out.", "The level's depth is from the crystal's own cell, and the screening part from two runs of the supercell with the same settings, with the hole and without. There the hole's atom is a species of its own, and the others may have softer PAW files.", "The reference was calculated at its measured structure.", "The remaining notes are on the crystal's structure and ground state.", "r²SCAN can give a metal moments that are too large, or that the real one lacks, and can choose the wrong order.", "r²SCAN's large moments on Mn made several metals' volumes over 5% too large in our tests."], "structure": {"cell": {"a": 7.447, "b": 7.966, "c": 4.001}, "sites": [["Mn", "2a", 0, 0, 0], ["Mn", "4j", 0, 0.2669, 0.5], ["Pd", "2b", 0.5, 0, 0], ["Pd", "4e", 0.25, 0.25, 0], ["Pd", "4h", 0.2323, 0, 0.5]], "relaxed_in": "r²SCAN", "starting_structure": "a calculated one from the Materials Project"}, "values": {"binding_energy_from_the_fermi_level_eV": 639.18, "binding_energy_shift_eV": 0.48, "initial_state_part_eV": -0.59, "screening_part_eV": 1.07, "binding_energy_from_the_fermi_level_by_site_eV": {"Mn1": 639.26, "Mn2": 639.13}, "binding_energy_shift_by_site_eV": {"Mn1": 0.56, "Mn2": 0.43}, "initial_state_part_by_site_eV": {"Mn1": -0.53, "Mn2": -0.62}, "screening_part_by_site_eV": {"Mn1": 1.09, "Mn2": 1.05}, "counted_from": "the Fermi level", "reference_counted_from": "the Fermi level"}, "ground_state": {"method": "r²SCAN", "program": "our DFT code", "energy_above_hull_meV_per_atom": 2, "magnetic_order": "ferrimagnetic"}, "notes_on_the_results": {"notes": ["The spins were started in the crystal's ferrimagnetic order. The calculated moment on Mn, if it is real, would split the line into a multiplet. That is left out, since the level is averaged over both spins, so a spectrum's tallest peak may lie elsewhere. The hole changes its atom's valence moment from 4.1 to 3.4 μB at Mn1 and from 4.2 to 3.4 μB at Mn2. A real line then has satellites, and this is the energy of its best screened part.", "In the reference, the hole changes its atom's moment from 1.9 to 0.3 μB, which is part of the screening there."]}, "run_times": {"this_property": ["VASP, r²SCAN ground state with its core levels, 2 runs (8 atoms, spin-polarised): 4.5 min (896 k-points) and 7.4 min (800 k-points) on 16 vCPUs (Intel Xeon).", "VASP, r²SCAN ΔSCF core-level binding energy from a ground state and a core-hole run, 3 runs (32 atoms, 4×4×4 k-mesh, spin-polarised): 39 min to 1.8 h each on 16 vCPUs, summing to 3.1 h.", "Together these used 53 vCPU-hours.", "Its runs, timed or not, include those on its reference."]}}